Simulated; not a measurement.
{"formula": "Ba6IrO2", "space_group": "C2/c", "property": "one free layer's structure and bands, and the energy to peel it off the crystal", "method": {"name": "r²SCAN+rVV10", "program": "dft", "known_error": "In our tests its exfoliation energies lay within the wide scatter of measurements for three crystals and 35% under the one measurement for a fourth, and of gapless layers only graphene has been compared, whose work function it put 0.3 eV too low."}, "notes": ["Those differ slightly, which adds to the error of any difference between the runs, and can by itself fail a check.", "The layer's values leave out spin–orbit coupling.", "The layer was relaxed with about 14 Å of vacuum between its images, keeping its symmetry, and wasn't tested for distortions or unstable vibrations. Its cell is converged to about 0.3% by its stress, with any steps made between relaxations in fixed cells.", "The space group and the ground state are the bulk crystal's, as are the sizes of the errors in the later notes, though their warnings about the method hold for the layer too.", "The remaining notes are on the crystal's structure and ground state.", "r²SCAN+rVV10 can give a metal moments that are too large, or that the real one lacks, and can choose the wrong order."], "caution": "Some of these results are doubtful; see the notes after them.", "structure": {"free_layer": {"layer_group_in_its_standard_setting": "p2/b11", "cell": {"a": 7.785, "b": 13.221, "gamma": 90.0}, "columns": ["element", "x", "y", "height_Å"], "atoms": [["Ba", 0.4505, 0.0678, -1.73], ["Ba", 0.9505, 0.9322, -1.73], ["Ba", 0.4731, 0.7537, -1.669], ["Ba", 0.9731, 0.2463, -1.669], ["Ba", 0.0836, 0.5722, -1.483], ["Ba", 0.5836, 0.4278, -1.483], ["Ba", 0.4164, 0.5722, 1.483], ["Ba", 0.9164, 0.4278, 1.483], ["Ba", 0.0269, 0.7537, 1.669], ["Ba", 0.5269, 0.2463, 1.669], ["Ba", 0.0495, 0.0678, 1.73], ["Ba", 0.5495, 0.9322, 1.73], ["Ir", 0.25, 0.9016, 0.0], ["Ir", 0.75, 0.0984, 0.0], ["O", 0.4071, 0.5809, -1.04], ["O", 0.9071, 0.4191, -1.04], ["O", 0.0929, 0.5809, 1.04], ["O", 0.5929, 0.4191, 1.04]], "relaxed_in": "r²SCAN+rVV10"}, "bulk_crystal": {"cell": {"a": 15.711, "b": 13.194, "c": 7.849, "beta": 109.53}, "sites": [["Ba", "8f", 0.1023, 0.0672, 0.4811], ["Ba", "8f", 0.1162, 0.4321, 0.6346], ["Ba", "8f", 0.1175, 0.2553, 0.1134], ["Ir", "4e", 0, 0.4122, 0.25], ["O", "8f", 0.0686, 0.0844, 0.1366]], "relaxed_in": "r²SCAN+rVV10", "starting_structure": "a calculated one from the Alexandria database"}}, "values": {"exfoliation_energy_meV_per_Å2": 29.7, "exfoliation_energy_meV_per_atom": 171, "layer_band_gap_eV": 0.0, "layer_states_at_fermi_level_per_eV_per_atom": 0.84, "layer_work_function_eV": 2.45, "layer_magnetic_order": null, "layer_thickness_between_outermost_nuclei_Å": 3.46, "layer_strain_when_freed_percent": {"least": -0.8, "greatest": 0.2}, "layer_spacing_in_the_crystal_Å": 7.4, "shortest_contact_between_layers_Å": 4.67}, "ground_state": {"method": "r²SCAN+rVV10", "program": "dft", "energy_above_hull_meV_per_atom": 83, "magnetic_order": "ferromagnetic", "kind_of_order_is_decided_in_this_method": false}, "notes_on_the_results": {"notes": ["The crystal's moments died in the free layer, and its values are without them. But its runs passed through a lower state on the way, so it may well be magnetic, and no order is given.", "The shortest contact between the crystal's layers is Ba–O, which may be partly a chemical bond, unlike those in the van der Waals crystals of our tests."]}, "run_times": {"this_property": ["r²SCAN+rVV10 single point, 7 runs (18 atoms, 315 k-points, spin-polarised): 4.5 to 11 min each on 16 vCPUs (AMD EPYC), summing to 48 min.", "r²SCAN+rVV10 single point, 3 runs (18 atoms, 315 k-points, spin-polarised): 11 to 19 s each on one H100 GPU, summing to 46 s.", "r²SCAN+rVV10 single point (18 atoms, 35 k-points, spin-polarised, cell with vacuum): 25 s on one H100 GPU.", "r²SCAN+rVV10 single point, 3 runs (18 atoms, 35 k-points, cell with vacuum): from 96 s to 7.8 min (spin-polarised) on 16 vCPUs, summing to 16 min.", "r²SCAN+rVV10 relaxation in a fixed cell, with its SCF unconverged (18 atoms, 35 k-points, spin-polarised, cell with vacuum): 8.9 min on 16 vCPUs (AMD EPYC).", "r²SCAN+rVV10 relaxation in a fixed cell, 7 runs (18 atoms, 35 k-points, spin-polarised, cell with vacuum): from 15 min (4 steps) to 90 min (9 steps) on 16 vCPUs, summing to 3.8 h.", "r²SCAN+rVV10 single point with band energies (18 atoms, 35 k-points, bands at 73 k-points, cell with vacuum): 2.2 min on 16 vCPUs (Intel Xeon).", "Together these used 80 vCPU-hours and 71 s of an H100."]}}